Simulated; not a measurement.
{"title": "Dissociative adsorption, on bare Ru(0001): Ru(EtCp)₂ dissociates at a C–H bond of an ethyl's CH₃", "sort": "dissociative adsorption", "process": "Steps of this sort occur in chemical vapour and atomic layer deposition. These molecules and this surface are one of many combinations that were calculated for comparison, and need not be a working process.", "equation": "Ru(EtCp)₂ → C₁₄H₁₇Ru* + H*", "notation": "A star marks what is bound to the surface. EtCp is ethylcyclopentadienyl.", "surface": "bare Ru(0001)", "molecules": ["Ru(EtCp)₂, bis(ethylcyclopentadienyl)ruthenium"], "series": [{"series": "on several surfaces: Ru(EtCp)₂ dissociates at a C–H bond of an ethyl's CH₃", "what_changes": "the surface", "here": "bare Ru(0001)"}], "method": {"slab": "The slab was cut from the bulk crystal, with 4 atomic layers. The lowest 2 are held at the bulk's places. The cell has r²SCAN+rVV10's own lattice constants. For this record DFT relaxed all but the 32 held atoms of the slab's 64 (Ru₆₄), in a periodic cell of 10.79 by 10.79 Å at 120° (1.01 nm²) that is 27.5 Å high.", "dft": "Plane-wave PAW DFT in our DFT code, with a cutoff of 510 eV (around which the plane waves fade out), a 3×3 mesh of k-points shifted from Γ by 0.5 and 0.5 of a step, Gaussian smearing of 0.2 eV and a dipole correction. Each gas is one molecule in a box, at the same cutoff. Structures were converged on r²SCAN+rVV10's own forces, to 0.03 eV/Å unless a doubt says otherwise, by our optimiser, in which a learned potential only chooses the next point. Each energy is then a single point with a search for lower electronic states, magnetic ones included. The values in rev-vdW-DF2 and RPBE are such single points on r²SCAN+rVV10's structures, and not those methods' own minima or saddles. RPBE has no dispersion term, so can put a state that dispersion binds, as it does a large adsorbed molecule, far too high.", "search": "Paths were searched with the potential PET-MAD (PET-MAD-S 1.6, learned from r²SCAN without spin), with D3(BJ) added. From 3 choices of reacting atoms it relaxed 224 poses with the bonds half made, tried to climb from 32 of them to saddles, and drove the bonds from 20 other starts, and found 42 paths, repeats included. The choices were of these sorts: over one Ru atom; with the molecule's H brought to a Ru atom bonded to nine Ru, and its C to a Ru atom bonded to nine Ru. A second learned potential made 175 further searches for saddles and relaxed 200 poses of the adsorbed gas. The path that is given began as the second potential's proposal. 10 of the lowest paths were then tried in DFT. The record gives one that runs downhill from the gas if there is one, and otherwise the lowest, preferring those without side reactions. Each saddle has a negative curvature in DFT, and was followed down on both sides. A lower path, or another reaction altogether, may exist. Any barrier between the gas and the path's start wasn't searched for in DFT.", "zero_point_terms": "They are harmonic, from the vibrations of 9 atoms at and around the reacting bonds, with all the others held. Each is for r²SCAN+rVV10's own states, and needn't suit a method whose value is between others. None is given for a value whose free molecule isn't wholly among those atoms.", "warnings": "The optimiser's points go through the program's interface for dynamics, which can warn of a trajectory's energy whenever the search jumps to an unrelated structure. A real change of electronic state at a given structure shows against its single point, and is then listed as a doubt."}, "known_errors": ["This sort of step missed our check against measurements. Against 10 barriers from the gas to the dissociation of H₂, CH₄ and NH₃ on elemental metals, derived from experiments, r²SCAN+rVV10 was off by 0.34 eV on average (55% of their mean size), and too low in 9. Of 24 differences over 0.3 eV between those cases, r²SCAN+rVV10 had the right sign in 24, and was off by 0.26 eV (35%) on average. Most of the references are for a rigid face, where ours relaxes. That of H₂ on Ru is on the way in from the gas, where ours is a later saddle. No precursor was checked.", "In 97 random steps of this kind, searched with one potential, a second search with twice the tries found a path more than 0.1 eV lower, or one with no barrier, in 16, where barriers averaged 0.9 eV. Three slower ones hadn't ended, and neither search can find a mechanism that wasn't among its routes.", "On our structures, mostly of non-metals, VASP's single points repeated 133 of r²SCAN+rVV10's barriers to 0.008 eV on average (1% of their mean size), and 159 reaction energies to 0.012 eV (1%). A finer k-mesh moved such values by under 0.01 eV on average (under 1%), and by 0.17 eV at most.", "Energies are electronic ones, extrapolated to no smearing, with no zero-point, thermal or entropy terms and no spin–orbit coupling. They hold for this slab and coverage, and the slab's size wasn't varied for this case."], "doubts": ["Some of these results are doubtful; see the notes after them."], "reacting_bonds": {"site_and_mechanism": "with the molecule's H brought to a Ru atom bonded to nine Ru, and its C to a Ru atom bonded to nine Ru", "bonds_to_break": ["H76–C69"], "pairs_that_the_search_drew_together": ["H76–Ru51", "C69–Ru56"]}, "outcome": "One saddle was found on the path.", "values": [{"quantity": "barrier", "definition": "The energy of the saddle less that of the adsorbed complex. The path itself starts 0.16 eV above the latter, and no barrier between those two was calculated.", "eV": {"r²SCAN+rVV10": 0.87, "rev-vdW-DF2": 0.89, "RPBE": 1.11}, "agreement": "The slab's 2 methods with dispersion span 0.02 eV, or 2% of r²SCAN+rVV10's value.", "zero_point_term_to_add_eV": {"r²SCAN+rVV10": -0.17}}, {"quantity": "saddle's energy from the gas", "definition": "The energy of the saddle less that of the reactants apart. It's negative where the saddle lies below the gas's level.", "eV": {"r²SCAN+rVV10": -0.92, "rev-vdW-DF2": -0.49, "RPBE": 1.89}, "agreement": "The slab's 2 methods with dispersion agree on the sign, and span 0.43 eV, or 47% of r²SCAN+rVV10's value. RPBE, without dispersion, has the opposite sign to r²SCAN+rVV10."}, {"quantity": "reverse barrier", "definition": "The energy of the saddle less that of the path's end.", "eV": {"r²SCAN+rVV10": 0.81, "rev-vdW-DF2": 0.73, "RPBE": 0.68}, "agreement": "The slab's 2 methods with dispersion span 0.08 eV, or 10% of r²SCAN+rVV10's value.", "zero_point_term_to_add_eV": {"r²SCAN+rVV10": 0.01}}, {"quantity": "largest rise", "definition": "Each method's own largest rise from one state to a later one, between the reactants and the products, among the states that it calculated. In r²SCAN+rVV10 it's from the adsorbed complex to the saddle.", "eV": {"r²SCAN+rVV10": 0.87, "rev-vdW-DF2": 0.89, "RPBE": 1.89}, "agreement": "The slab's 2 methods with dispersion span 0.02 eV, or 2% of r²SCAN+rVV10's value.", "zero_point_term_to_add_eV": {"r²SCAN+rVV10": -0.17}}, {"quantity": "adsorption energy", "definition": "The energy of the adsorbed complex less that of the reactants apart. It's negative where the gas binds, before it reacts. Only places near the reacting sites were searched.", "eV": {"r²SCAN+rVV10": -1.8, "rev-vdW-DF2": -1.39, "RPBE": 0.78}, "agreement": "The slab's 2 methods with dispersion agree on the sign, and span 0.41 eV, or 23% of r²SCAN+rVV10's value. RPBE, without dispersion, has the opposite sign to r²SCAN+rVV10."}, {"quantity": "reaction energy", "definition": "The energy of the path's end less that of the reactants apart. It's negative where the step releases energy. The product is the minimum in which this path ends, and may not be the lowest.", "eV": {"r²SCAN+rVV10": -1.73, "rev-vdW-DF2": -1.22, "RPBE": 1.21}, "agreement": "The slab's 2 methods with dispersion agree on the sign, and span 0.51 eV, or 29% of r²SCAN+rVV10's value. RPBE, without dispersion, has the opposite sign to r²SCAN+rVV10."}, {"quantity": "reaction energy to the lowest product found", "definition": "The same equation's energy, to the lowest product of a separate search over sites and conformers, which a learned potential proposed and DFT relaxed. No path to that product was calculated. This case's series take this value. Its route or site, before it relaxed: over one Ru atom. In it C69 is bonded to H77, H78, C68, Ru55 and Ru50; H76 is bonded to Ru60, Ru55 and Ru56.", "eV": {"r²SCAN+rVV10": -1.8, "rev-vdW-DF2": -1.3, "RPBE": 1.06}, "agreement": "The slab's 2 methods with dispersion agree on the sign, and span 0.50 eV, or 28% of r²SCAN+rVV10's value. RPBE, without dispersion, has the opposite sign to r²SCAN+rVV10."}], "rate_constants": {"about": "log₁₀ of rates in s⁻¹ over one saddle at one site, by harmonic transition-state theory. Each takes its method's energies, and r²SCAN+rVV10's quantum vibrations of the atoms that the zero-point terms cover, with those under 50 cm⁻¹ raised to that. The spread is that of the methods with dispersion. It isn't the whole error, since tunnelling, other paths, anharmonic motion and the other atoms' entropy are left out. None is given where a barrier is too low for the theory, or from a molecule that the method binds by under 3kT. They haven't been checked against measurements, and aren't rates of growth or etching.", "tables": [{"of": "From the adsorbed complex over the saddle. The molecule can desorb instead, so this doesn't rank gases by how readily they react.", "rates": [{"celsius": 100, "log10_per_second": {"r²SCAN+rVV10": 3.0, "rev-vdW-DF2": 2.7, "RPBE": null}, "spread_in_decades": 0.3}, {"celsius": 200, "log10_per_second": {"r²SCAN+rVV10": 5.0, "rev-vdW-DF2": 4.8, "RPBE": null}, "spread_in_decades": 0.2}, {"celsius": 300, "log10_per_second": {"r²SCAN+rVV10": 6.4, "rev-vdW-DF2": 6.2, "RPBE": null}, "spread_in_decades": 0.2}, {"celsius": 400, "log10_per_second": {"r²SCAN+rVV10": 7.4, "rev-vdW-DF2": 7.2, "RPBE": null}, "spread_in_decades": 0.2}]}, {"of": "Backwards from the path's end over the saddle.", "rates": [{"celsius": 100, "log10_per_second": {"r²SCAN+rVV10": 2.1, "rev-vdW-DF2": 3.2, "RPBE": 3.9}, "spread_in_decades": 1.1}, {"celsius": 200, "log10_per_second": {"r²SCAN+rVV10": 4.5, "rev-vdW-DF2": 5.4, "RPBE": 6.0}, "spread_in_decades": 0.9}, {"celsius": 300, "log10_per_second": {"r²SCAN+rVV10": 6.1, "rev-vdW-DF2": 6.9, "RPBE": 7.3}, "spread_in_decades": 0.8}, {"celsius": 400, "log10_per_second": {"r²SCAN+rVV10": 7.3, "rev-vdW-DF2": 7.9, "RPBE": 8.3}, "spread_in_decades": 0.6}]}]}, "states": {"about": "All of these are r²SCAN+rVV10's, unless a key names another method. An atom's number is its place in the cell, and a bonded neighbour is any atom within about 1.3 times the sum of the covalent radii, which at a saddle can be a mere contact. Energies count from the surface before the step, with any arriving gas far away. An imaginary wavenumber is from DFT's curvature along a direction that the optimiser's model gave, so its size is a lower limit. Stiff vibrations are the harmonic ones above 1300 cm⁻¹, of the atoms around the reacting bonds alone. Where a molecule has no bound empty level, its LUMO is a state of its box. A d band's centre is taken from 10 eV below the Fermi level to 5 eV above. The dipole is the whole cell's, and is positive where its positive end is on top.", "in_order": [{"state": "the surface before the step", "is": "a minimum", "bonded_neighbours_Å": {"Ru51": "9 Ru at 2.57 to 2.70", "Ru56": "9 Ru at 2.57 to 2.70"}, "bader_charges_e": {"Ru51": -0.06, "Ru56": -0.06}, "work_function_eV": 5.15, "d_band_centres_from_the_fermi_level_eV": {"Ru51": -1.65, "Ru56": -1.65}, "dipole_e_Å": 0.02}, {"state": "the arriving gas", "is": "a molecule of RuC₁₄H₁₈", "lengths_Å": {"H76–C69": 1.09}, "bonded_neighbours_Å": {"C69": "H77 1.09, H76 1.09, H78 1.09, C68 1.52", "H76": "C69 1.09"}, "bader_charges_e": {"C69": 0.05, "H76": -0.02}, "homo_lumo_gap_eV": {"r²SCAN+rVV10": 4.26}}, {"state": "the adsorbed complex", "is": "a minimum off the path, the lowest that was found with the gas whole, which may lie at another site", "energy_eV": -1.8, "lengths_Å": {"H76–C69": 1.09, "C71–Ru61": 2.31, "H80–Ru61": 1.92}, "bonded_neighbours_Å": {"Ru61": "H80 1.92, C71 2.31, 9 Ru at 2.60 to 2.74", "C69": "H77 1.09, H76 1.09, H78 1.09, C68 1.52", "C71": "H80 1.15, C70 1.48, C72 1.48, Ru65 2.22, Ru61 2.31, Ru50 2.52", "H76": "C69 1.09", "H80": "C71 1.15, Ru61 1.92"}, "bader_charges_e": {"Ru61": 0.0, "C69": 0.03, "C71": -0.28, "H76": -0.02, "H80": 0.05, "sum over the atoms from the gas": -0.08}, "work_function_eV": 3.46, "dipole_e_Å": 0.95, "other_bonds_since_the_reactants": "Ru50–C70, Ru50–C71, Ru61–C71, Ru61–H80 and Ru62–C72 formed"}, {"state": "the path's start", "is": "a minimum", "energy_eV": -1.63, "lengths_Å": {"H76–C69": 1.1, "H76–Ru51": 3.7, "C69–Ru56": 3.38}, "other_bonds_since_the_reactants": "Ru49–C72, Ru52–C70, Ru52–C71, Ru64–C71 and Ru64–H80 formed"}, {"state": "the saddle", "is": "a saddle", "energy_eV": -0.92, "lengths_Å": {"H76–C69": 1.54, "H76–Ru51": 2.43, "C69–Ru56": 2.29}, "imaginary_wavenumber_per_cm": 1001, "stiff_vibrations_per_cm": [1327, 1414, 1470, 1864, 2940, 2996, 3039, 3057], "bonded_neighbours_Å": {"Ru51": "9 Ru at 2.54 to 2.76", "Ru56": "H76 1.66, C69 2.29, 9 Ru at 2.64 to 2.76", "C69": "H77 1.09, H78 1.10, C68 1.53, Ru56 2.29", "H76": "Ru56 1.66"}, "bader_charges_e": {"Ru51": -0.04, "Ru56": 0.06, "C69": -0.16, "H76": -0.04, "sum over the atoms from the gas": -0.26}, "work_function_eV": 3.36, "dipole_e_Å": 1.0, "other_bonds_since_the_reactants": "Ru49–C72, Ru52–C70, Ru52–C71, Ru64–C71 and Ru64–H80 formed"}, {"state": "the path's end", "is": "a minimum", "energy_eV": -1.73, "lengths_Å": {"H76–C69": 2.74, "H76–Ru51": 1.89, "C69–Ru56": 2.15}, "stiff_vibrations_per_cm": [1320, 1402, 1459, 2409, 2915, 2991, 3048], "bonded_neighbours_Å": {"Ru51": "H76 1.89, 9 Ru at 2.56 to 2.80", "Ru56": "H76 1.86, C69 2.15, 9 Ru at 2.61 to 2.80", "C69": "H77 1.10, H78 1.15, C68 1.55, Ru56 2.15, Ru57 2.44", "H76": "Ru56 1.86, Ru51 1.89, Ru55 1.91"}, "bader_charges_e": {"Ru51": 0.0, "Ru56": 0.18, "C69": -0.24, "H76": -0.28, "sum over the atoms from the gas": -0.63}, "work_function_eV": 3.32, "dipole_e_Å": 1.02, "other_bonds_since_the_reactants": "Ru49–C71, Ru49–C72, Ru52–C70, Ru55–H76, Ru56–H76, Ru57–C69 and Ru57–H78 formed"}]}, "structures": {"about": "Positions in Å of the reacting groups and the atoms that hold them, with the vacuum along +z. The slab is periodic in its plane, so two bonded atoms may be printed a cell apart. The minima and saddles are r²SCAN+rVV10's.", "the path's start": "Ru49 -4.04 10.13 12.33; Ru51 -1.34 5.43 12.30; Ru52 -2.70 7.78 12.35; Ru55 1.34 5.44 12.31; Ru56 0.01 7.78 12.31; Ru57 1.35 10.13 12.30; Ru64 -5.41 7.78 12.34; Ru65 -4.47 8.48 16.41; C66 -3.06 9.90 15.55; C67 -2.42 8.63 15.64; C68 -1.19 8.31 16.43; C69 0.10 8.46 15.62; C70 -3.16 7.71 14.82; C71 -4.29 8.41 14.19; C72 -4.21 9.80 14.71; H73 -2.72 10.81 16.03; H74 -1.15 8.97 17.30; H75 -1.27 7.29 16.81; H76 0.13 7.72 14.80; H77 0.98 8.27 16.24; H78 0.19 9.45 15.18; H79 -3.01 6.64 14.81; H80 -5.35 7.88 14.19; H81 -4.99 10.56 14.62; C82 -6.37 8.81 17.41; C83 -6.26 7.41 17.14; C84 -7.20 6.60 16.31; C85 -6.64 5.25 15.87; C86 -5.09 6.95 17.83; C87 -4.50 8.05 18.53; C88 -5.30 9.21 18.27; H89 -7.14 9.46 17.01; H90 -8.12 6.44 16.89; H91 -7.50 7.18 15.43; H92 -7.35 4.74 15.22; H93 -6.43 4.60 16.73; H94 -5.71 5.37 15.30; H95 -4.71 5.94 17.82; H96 -3.62 8.02 19.14; H97 -5.13 10.20 18.65", "the saddle": "Ru49 -4.04 10.12 12.32; Ru51 -1.34 5.41 12.30; Ru52 -2.72 7.77 12.31; Ru55 1.35 5.42 12.31; Ru56 0.01 7.81 12.40; Ru57 1.37 10.14 12.29; Ru64 -5.42 7.79 12.33; Ru65 -4.01 8.43 16.44; C66 -2.61 9.69 15.33; C67 -2.14 8.34 15.29; C68 -0.81 7.81 15.71; C69 0.29 8.04 14.66; C70 -3.14 7.54 14.64; C71 -4.26 8.40 14.23; C72 -3.92 9.75 14.72; H73 -2.07 10.54 15.72; H74 -0.50 8.29 16.65; H75 -0.91 6.74 15.92; H76 -0.02 6.84 13.75; H77 1.23 7.60 15.00; H78 0.46 9.12 14.56; H79 -3.15 6.46 14.65; H80 -5.34 8.02 14.24; H81 -4.59 10.61 14.74; C82 -5.59 9.02 17.81; C83 -5.82 7.66 17.40; C84 -7.03 7.17 16.67; C85 -6.86 5.79 16.04; C86 -4.69 6.90 17.83; C87 -3.77 7.77 18.49; C88 -4.33 9.09 18.48; H89 -6.25 9.85 17.61; H90 -7.88 7.14 17.37; H91 -7.31 7.90 15.90; H92 -7.75 5.51 15.47; H93 -6.69 5.02 16.79; H94 -6.02 5.77 15.34; H95 -4.54 5.84 17.66; H96 -2.83 7.49 18.93; H97 -3.89 9.97 18.90", "the path's end": "Ru49 -4.06 10.13 12.32; Ru51 -1.36 5.42 12.31; Ru52 -2.70 7.78 12.31; Ru55 1.37 5.42 12.32; Ru56 0.05 7.84 12.39; Ru57 1.34 10.11 12.33; Ru64 -5.41 7.78 12.31; Ru65 -3.42 8.88 16.47; C66 -2.38 10.21 15.05; C67 -1.73 8.93 15.05; C68 -0.31 8.62 15.39; C69 0.72 8.73 14.24; C70 -2.71 7.94 14.64; C71 -3.98 8.63 14.34; C72 -3.76 10.05 14.66; H73 -1.91 11.15 15.32; H74 0.00 9.26 16.23; H75 -0.27 7.59 15.76; H76 -0.02 6.24 13.35; H77 1.62 8.20 14.58; H78 1.04 9.83 14.24; H79 -2.58 6.87 14.73; H80 -4.97 8.14 14.40; H81 -4.53 10.80 14.76; C82 -4.85 9.40 18.01; C83 -4.97 8.00 17.71; C84 -6.20 7.33 17.17; C85 -5.93 6.01 16.45; C86 -3.71 7.40 18.02; C87 -2.82 8.41 18.49; C88 -3.53 9.65 18.49; H89 -5.62 10.14 17.86; H90 -6.89 7.15 18.01; H91 -6.72 8.02 16.51; H92 -6.85 5.62 16.02; H93 -5.52 5.26 17.12; H94 -5.23 6.15 15.62; H95 -3.46 6.36 17.88; H96 -1.80 8.26 18.80; H97 -3.13 10.61 18.79"}, "notes_on_the_results": {"doubts": ["In the saddle the molecule comes within 2.4 Å of its periodic image, so the values are those of a crowded layer."]}, "run_times": ["search for the step's paths with the learned potential PET-MAD and D3(BJ) (97 atoms): 2,785 s on 16 vCPUs (AMD EPYC).", "first guesses at the step's saddles with the learned potential PET-MAD and D3(BJ) (97 atoms): 211 s on 16 vCPUs (Intel Xeon).", "searches for saddles and their ends with a learned potential, and not DFT, 3 runs (97 atoms): 30 to 132 s each on one shared H100.", "turning groups about their bonds, with no energies: 3 s on 4 vCPUs (AMD EPYC).", "relaxations with a learned potential, and not DFT, 2 runs (97 atoms): 27 to 51 s each on one shared H100.", "checks of the proposed structures with the learned potential PET-MAD and D3(BJ), 2 runs (97 atoms): 34 to 150 s each on 8 vCPUs (AMD EPYC).", "r²SCAN+rVV10 relaxation in our DFT code, with the learned potential PET-MAD choosing the steps, 9 runs (64 to 97 atoms): 90 to 606 s each on 16 vCPUs (AMD EPYC, Intel Xeon).", "r²SCAN+rVV10 single point in our DFT code, with a search for lower electronic states, 12 runs (64 to 97 atoms): 713 to 1,217 s each on 16 vCPUs (AMD EPYC, Intel Xeon).", "r²SCAN+rVV10 relaxation of a molecule in our DFT code, with the learned potential PET-MAD choosing the steps (33 atoms): 159 s on 16 vCPUs (AMD EPYC).", "r²SCAN+rVV10 single point of a molecule in our DFT code, with a search for lower electronic states (33 atoms): 62 s on 16 vCPUs (AMD EPYC).", "r²SCAN+rVV10 search for saddles and their ends in our DFT code, with the learned potential PET-MAD choosing the steps (97 atoms): 7,643 s on 16 vCPUs (Intel Xeon).", "search for the lowest product with the learned potential PET-MAD and D3(BJ) (97 atoms): 485 s on 16 vCPUs (AMD EPYC).", "rev-vdW-DF2 single point in our DFT code, with a search for lower electronic states, 2 runs (64 to 97 atoms): 352 to 385 s each on 16 vCPUs (AMD EPYC).", "RPBE single point in our DFT code, with a search for lower electronic states, 2 runs (64 to 97 atoms): 438 to 439 s each on 16 vCPUs (AMD EPYC, Intel Xeon).", "rev-vdW-DF2 single point of a molecule in our DFT code, with a search for lower electronic states (33 atoms): 32 s on 16 vCPUs (AMD EPYC).", "RPBE single point of a molecule in our DFT code, with a search for lower electronic states (33 atoms): 15 s on 16 vCPUs (AMD EPYC).", "rev-vdW-DF2 single points on 3 structures in our DFT code, with a search for lower electronic states (97 atoms): 1,667 s on 16 vCPUs (Intel Xeon).", "RPBE single points on 3 structures in our DFT code, with a search for lower electronic states (97 atoms): 1,140 s on 16 vCPUs (AMD EPYC).", "r²SCAN+rVV10 force constants by finite differences in our DFT code, 5 runs (33 to 97 atoms): 390 to 2,262 s each on 16 vCPUs (AMD EPYC, Intel Xeon)."]}